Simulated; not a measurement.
{"formula": "Ta2NiPd6", "space_group": "P4_2/mnm", "property": "electric field gradients and quadrupole couplings", "method": {"name": "r²SCAN", "program": "our DFT code", "known_error": "In our tests on 74 crystals, 83 quadrupole couplings of various elements lay typically 10% from the measured ones, and within 25% four times in five, though small ones can be far off."}, "notes": ["The gradients are for atoms at rest. Vzz is the tensor's principal value of largest size. A coupling is the size of eQVzz/h, for the isotope's tabulated quadrupole moment Q (Stone, IAEA, INDC(NDS)-0833, 2021). A site's number counts its element's sites in the structure's order.", "Spin–orbit coupling is left out, which can move the gradients at and beside Ta. In our tests it moved some heavy elements' by next to nothing, and Bi's in Bi₂Se₃ by over half.", "The gradient at Ni is less sure than the known error says. In our repeats of gradients over 0.3 × 10²¹ V/m² that passed our other checks, our DFT code's and VASP's sizes differed by over a quarter at 17 of 48 sites of Ni and 12 of 44 of Ir, against 4% of all others."], "caution": "Some of these results are doubtful; see the notes after them.", "values": {"sites": {"Ta": {"Vzz_1e21_V_per_m2": 2.48, "asymmetry": 0.23, "isotope": "181Ta", "quadrupole_coupling_size_MHz": 190, "highest_NQR_line_MHz": 40.6}, "Ni": {"Vzz_1e21_V_per_m2": -6.03, "asymmetry": 0.23, "Vzz_axis": "at right angles to c", "isotope": "61Ni", "quadrupole_coupling_size_MHz": 23.6, "highest_NQR_line_MHz": 11.9}, "Pd1": {"Vzz_1e21_V_per_m2": 4.02, "asymmetry": 0.06, "isotope": "105Pd", "quadrupole_coupling_size_MHz": 64.1, "highest_NQR_line_MHz": 19.2}, "Pd2": {"Vzz_1e21_V_per_m2": 4.07, "asymmetry": 0.82, "isotope": "105Pd", "quadrupole_coupling_size_MHz": 65.0, "highest_NQR_line_MHz": 17.7}}}, "structure": {"cell": {"a": 8.273, "c": 3.885}, "sites": [["Ta", "4f", 0.3338, 0.3338, 0], ["Ni", "2a", 0, 0, 0], ["Pd", "4g", 0.3411, 0.6589, 0], ["Pd", "8i", 0.0024, 0.6757, 0]], "relaxed_in": "r²SCAN", "starting_structure": "a calculated one from the Alexandria database"}, "ground_state": {"method": "r²SCAN", "program": "our DFT code", "energy_above_hull_meV_per_atom": 34, "magnetic_order": "none"}, "notes_on_the_results": {"notes": ["By Löwdin's projections, Ni's d orbitals hold 8.86 electrons, and dxy + dx²−y² − (dxz + dyz)/2 − dz² is −0.11, with z along the axis of Vzz. These counts move charge from anions to cations, so they compare only between sites with like neighbours, and to about 0.03 electron. A positive imbalance makes Vzz more positive, but uneven p orbitals, which aren't counted, often outweigh it.", "The gradient at Pd1 and Pd2 is what is left of large parts that cancel. In our repeats of gradients over 0.3 × 10²¹ V/m² that passed our other checks, our DFT code's and VASP's sizes differed by over a quarter at 3 of 36 sites of Pd and 12 of 55 of Pt.", "At Ta, Pd1 and Pd2, a coarser mesh of k-points may change the gradient by up to a quarter, or by 0.04 × 10²¹ V/m² where it is small.", "Where the asymmetry is near 1, Vzz's sign and axis say little."]}, "run_times": {"this_property": ["Our DFT code, r²SCAN single point with electric field gradients (18 atoms, 704 k-points): 34 s on 16 vCPUs (Intel Xeon).", "Our DFT code, r²SCAN single point with electric field gradients (18 atoms, 350 k-points): 1.7 min on 4 vCPUs (Intel Xeon).", "Our DFT code, r²SCAN single point (18 atoms, 350 k-points): 2.2 min on 4 vCPUs (Intel Xeon).", "Together these used 25 vCPU-minutes."]}}